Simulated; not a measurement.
{"formula": "Sc2Ni2In", "space_group": "Cmmm", "property": "optical response and colour of a metal", "method": {"name": "r²SCAN", "program": "dft", "known_error": "In our tests on 21 metals, its reflectance near 633 nm missed the measured one by 4 percentage points in the median, but by 19 to 28 in copper, TiN and AuAl₂, and in an earlier test by 38 in VN."}, "notes": ["The spectrum is that of independent particles, without local fields or spin–orbit coupling. The free electrons' damping isn't calculated, but taken as 0.1 eV. The transitions between bands are smeared by 0.1 eV, and their lifetimes, which would smooth peaks and dips, are left out.", "A reflectance is a flat surface's at normal incidence, and the colour is that of its mirror reflection in daylight. They and ε are means over polarisations. The film is free-standing and has that mean ε, and the sunlight is AM1.5G. The sphere is far smaller than the wavelength, and a value for a range is a mean over photon energy.", "The lowest plasmon is taken as the first energy at which ε₁ rises through zero with an ε₂ under 2, or under 5 if that zero is sharp. The strongest peak of energy loss can lie far higher. Over 8 eV ε₁ often grazes zero, so the plasmon can be many eV wide, and another zero could have counted. Its energy hasn't been tested against measurement."], "values": {"unscreened_plasma_energy_of_free_electrons_eV": 4.61, "least_unscreened_plasma_energy_over_polarisations_eV": 2.7, "polarisation_of_plasmon_and_onset": "along a", "lowest_plasmon_eV": 12.5, "interband_onset_eV": null, "reflectance_percent": {"450 nm": 52, "550 nm": 49, "633 nm": 52, "650 nm": 53}, "permittivity_at_633_nm": {"ε1": -0.74, "ε2": 14}, "interband_ε2": {"0.5 eV": 56, "0.75 eV": 38, "1 eV": 29, "1.25 eV": 24, "1.5 eV": 23, "2 eV": 14, "3 eV": 13, "5 eV": 7.4}, "plasmonic_quality_−ε1/ε2_at_633_nm": 0.05, "colour_CIELAB": {"L*": 76, "a*": 1, "b*": -1, "C*": 2}, "sunlight_absorbed_by_an_opaque_piece_percent": 41, "daylight_through_a_10_nm_film_percent": 28, "width_of_hyperbolic_range_eV": 0.0, "absorption_of_a_small_sphere_in_water_um2_per_um3": {"400 to 700 nm": 17, "700 to 1350 nm": 5.8}, "mean_interband_ε2_from_800_to_2500_nm": 32}, "structure": {"cell": {"a": 3.732, "b": 13.802, "c": 3.372}, "sites": [["Sc", "4i", 0, 0.1404, 0], ["Ni", "4j", 0, 0.3039, 0.5], ["In", "2c", 0.5, 0, 0.5]], "relaxed_in": "r²SCAN", "starting_structure": "a calculated one from the Open Quantum Materials Database"}, "ground_state": {"method": "r²SCAN", "program": "dft", "energy_above_hull_meV_per_atom": 6, "magnetic_order": "none"}, "notes_on_the_results": {"notes": ["The free electrons' plasma energy is 4.61 eV (5.4 along a, 2.7 along b and 5.2 along c). The plasmon is given for light polarised along a, where the crystal conducts best. That polarisation's ε₁ first rises through zero at 1.92 eV, but with an ε₂ of 14 that is too damped to count as a plasmon. The lowest zero that is sharp, or has little loss, is the plasmon at 12.50 eV.", "Up to 8 eV, the mean ε₂ of the transitions between bands has a local peak of 18 at 2.5 eV. For light polarised along a, the ε₂ of the transitions between bands is already over 1 at 0.3 eV, the lowest energy that is looked at, so no onset is given. A clear window, in which it stays under 1 just above the plasmon, is looked for only where the plasmon lies under 5 eV.", "At 633 nm, by axis, ε is 0.93 + 14i along a, 6.5 + 15i along b and −9.6 + 12i along c. Depending on the polarisation, it reflects 46% along a, 44% along b and 66% along c, a contrast of 21 points by the unrounded values.", "The absorption of a small sphere of it in water has no strong, clear peak between 0.5 and 5 eV, but rises to 72 μm² per μm³ by 5 eV. The sphere's plasmon needs ε₁ near −3.5 and a small ε₂.", "From 1.18 eV to 2.55 eV, ε₁ is negative for one polarisation and positive for another, and that is the widest of several such stretches. But to count as hyperbolic it has to be larger in size than ε₂ in both, and no such range is 0.05 eV wide. Within that stretch it comes nearest at 2.00 eV, where ε is 1.8 + 14i along a, 6.9 + 16i along b and −8.4 + 12i along c."]}, "run_times": {"this_property": ["r²SCAN single point with independent-particle optics (5 atoms, 672 k-points, 336-point k-mesh for the optics, 84 bands, k·p interpolation between the k-points): 62 s on 4 vCPUs (AMD EPYC)."]}}